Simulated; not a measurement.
{"step": "cyclo[C(CH2CH3)(SiH2)CHCHCHCH]* → cyclo[C(CH2CH3)(SiH)CHCHCHCH]* + H*", "face": "CoSi₂(111)", "about": "Part of a network of reactions for the thermal atomic layer deposition of CoSi2 on itself. The slab was cut from the crystal at rev-vdW-DF2's lattice (a = 5.349 Å), and is 10.7 Å thick, with its lowest 50% of atoms held and Si outermost. In rev-vdW-DF2 it had the lowest surface energy of 18 endings of 9 low-index faces that aren't polar, each in its smallest cell, at chemical potentials midway between those of the film's equilibria with its two neighbouring solids. In rev-vdW-DF2's tests of this slab with Cl, CO and an adatom, a finer k-mesh than the energies' moved an energy of adsorption by up to 0.02 eV (1.6%), a wider cell (where the site was the same) by 0.01 eV (1.2%), and more held layers by 0.09 eV (7.5%), where the percentages are of those energies' mean size.", "method": "Plane-wave PAW DFT in our DFT code. rev-vdW-DF2 made the structures and vibrations, from starts that learned potentials proposed, and r²SCAN+rVV10, optB88-vdW and RPBE are single points on those structures. optB88-vdW is close kin to rev-vdW-DF2, so their agreement shows little, and RPBE has no dispersion, so it binds large fragments too weakly. A star marks what is adsorbed. Each fragment is alone in its cell on a clean face, where a film that grows is crowded and rough. Energies are electronic, with no zero-point energy unless they say so. The slab is Co36Si72, with its lowest 54 atoms held, in a cell of 1.12 nm² by 30 Å, with a dipole correction. Its k-mesh is 2×2 shifted for structures and 3×3 shifted for energies, which are extrapolated from a Gaussian smearing of 0.2 eV. Each energy had a search for lower electronic states. rev-vdW-DF2's also tested for a magnet, and the other methods have spin only where it found one. Wavenumbers are with the slab held still, so by the reduced mass the stretch of a bond to one of its atoms is too low, by up to about half where that atom is much the lighter. Reactants and products are each at their lowest found, and apart, from runs that aren't among those timed here. Atoms count as bonded within 1.22 times the sum of their covalent radii plus 0.1 Å, and hollows of different stacking aren't told apart.", "search": "The learned potential PET-MAD began 18 scans and 40 guesses with the bonds half made, and refined the lowest, which it also tried at 24 other places. Another learned potential climbed from 32 copies of the lowest tops. DFT tried 4 of the lowest paths, and a lower one may exist. Moves between sites and conformers are taken to be faster than the step. One calculator jumped between all these structures, which is the likely cause of any warning on its trajectory's energy.", "known_errors": ["Against 15 barriers of small molecules on Ru, Rh, Ir and NiAl, derived from measurements (three are those of functionals that match molecular beams, one of them RPBE), the mean absolute error was 0.41 eV (46% of the mean size) in rev-vdW-DF2, 0.50 (55%) in r²SCAN+rVV10, 0.35 (39%) in optB88-vdW and 0.16 (18%) in RPBE. On average rev-vdW-DF2 put the 7 from the gas 0.56 eV (77%) too low, the 5 splittings on the surface 0.29 eV (31%) too low and the 3 recombinations 0.28 eV (22%) too high. In rev-vdW-DF2, 29 differences between them of over 0.2 eV (0.87 on average) were 58% off, and 86% had the right sign. So rev-vdW-DF2 missed our pass mark (0.2 eV and 25%, with differences under 50% off and 85% right in sign). RPBE met it. Trends between faces are barely tested. No measured case had a halogen, a precursor or a large ligand, or was on Mo or a silicide.", "A random 162 steps were searched again on PET-MAD alone, about three times as hard and from another seed. In rev-vdW-DF2 its top was over 0.1 eV lower (about 14% of a typical barrier) in 24, and that much higher in 11. Only 10 of the lower ones were converged saddles that lead to the products, and those were at most 0.5 eV lower.", "As a test of the program alone, VASP made r²SCAN+rVV10 single points on the same structures for 1099 steps of smaller fragments without spin. Its barriers differed from our DFT code's by a mean 0.004 eV (0.6% of their mean size), and by at most 0.03."], "outcome": "The top is a saddle that was converged on DFT's forces, with a negative curvature along its mode. DFT relaxations from its two sides gave the structures before and after it. Those could stop at 0.05 eV/Å, so either may be a shelf and no true minimum.", "top_above_the_reactants_eV": {"rev-vdW-DF2": 0.16, "r²SCAN+rVV10": 0.23, "optB88-vdW": 0.05, "RPBE": -0.1, "range": "0.33 eV, 244% of their mean size (0.18 eV without RPBE)"}, "reaction_energy_eV": {"rev-vdW-DF2": -0.42, "r²SCAN+rVV10": -0.39, "optB88-vdW": -0.49, "RPBE": -0.69, "range": "0.30 eV, 60% of their mean size (0.10 eV without RPBE)", "signs": "agree"}, "rates": {"about": "By transition-state theory, at kT/h over the highest in free energy of the top and the two sides, with no tunnelling, diffusion or count of equivalent paths. Where two fragments meet, a constant is per site, and is to be multiplied by both coverages. The adsorbate's atoms vibrate harmonically on a rigid slab, with imaginary modes and those under 50 cm⁻¹ raised to that, which understates the entropy of what is loosely bound.", "°C": [200, 300, 400], "forward": {"rev-vdW-DF2_zero_point_change_to_the_top_eV": -0.04, "rev-vdW-DF2_prefactor_over_the_top_at_300_°C_per_s": "9.3e+13", "log10_rate_constant_per_s": {"rev-vdW-DF2": [12.6, 13.0, 13.1], "r²SCAN+rVV10": [11.8, 12.3, 12.6], "optB88-vdW": [13.0, 13.1, 13.1], "RPBE": [13.0, 13.1, 13.1], "range": [1.2, 0.8, 0.5], "range_without_RPBE": [1.2, 0.8, 0.5]}}, "backward": {"rev-vdW-DF2_zero_point_change_to_the_top_eV": -0.02, "rev-vdW-DF2_prefactor_over_the_top_at_300_°C_per_s": "9.5e+12", "log10_rate_constant_per_s": {"rev-vdW-DF2": [7.0, 8.1, 8.8], "r²SCAN+rVV10": [6.5, 7.7, 8.5], "optB88-vdW": [6.6, 7.6, 8.3], "RPBE": [4.4, 5.8, 6.8], "range": [2.6, 2.3, 2.0], "range_without_RPBE": [0.5, 0.5, 0.5]}}}, "in_rev-vdW-DF2": {"apart": {"cyclo[C(CH2CH3)(SiH2)CHCHCHCH]*": "Si to 1 Co and 2 Si; C to 1 Co and 1 Si (×2)", "cyclo[C(CH2CH3)(SiH)CHCHCHCH]*": "Si to 1 Co and 2 Si", "H*": "H to 1 Co and 1 Si"}, "along_the_path": {"before": {"eV_against_the_top_on_the_structures_mesh": -0.1, "parting_Si9–H10_Å": 1.73, "bonded": "Si to 1 Co and 2 Si; H to 1 Si"}, "top": {"eV_against_the_top_on_the_structures_mesh": 0.0, "parting_Si9–H10_Å": 2.68, "bonded": "Si to 1 Co and 2 Si; H to 1 Si"}, "after": {"eV_against_the_top_on_the_structures_mesh": -0.5, "parting_Si9–H10_Å": 3.17, "bonded": "Si to 1 Co and 2 Si; H to 1 Co and 1 Si"}}, "at_the_top": {"bonds_to_the_slab_Å": {"Si9–Co(s)": [2.21], "Si9–Si(s)": [2.5, 2.64], "H10–Si(s)": [1.52]}, "own_bonds_Å": {"C1–C5": 1.53, "C5–C8": 1.53, "C8–Si9": 1.98, "Si9–H11": 1.5, "C8–C12": 1.49, "C12–C14": 1.38, "C14–C16": 1.44, "C8–C18": 1.47, "C16–C18": 1.38}, "bader_charge_e": -0.32, "bader_charges_e": {"C1": 0.03, "C5": 0.07, "C8": -0.53, "Si9": 1.41, "C12": -0.12, "C14": -0.03, "C16": -0.08, "C18": -0.05}, "work_function_eV": {"clean": 5.15, "with_it": 4.26}, "d_band_centre_of_the_bonded_atoms_when_clean_eV": -1.26, "largest_move_of_a_slab_atom_Å": 0.19, "wavenumbers_cm-1": "160i 23 39 48 91 106 112 154 173 215 227 264 326 386 434 493 537 559 583 685 725 754 765 805 814 853 884 909 963 1016 1024 1053 1064 1070 1151 1200 1256 1280 1320 1368 1379 1407 1434 1447 1451 1485 1933 2072 2926 2947 2959 3012 3016 3104 3111 3128 3136", "structure_Å": "C1 0.00 0.00 4.37; H2 -0.19 -0.62 3.48; H3 -0.68 0.87 4.33; H4 -0.27 -0.59 5.25; C5 1.46 0.43 4.44; H6 1.64 0.97 5.39; H7 2.11 -0.46 4.47; C8 1.94 1.35 3.32; Si9 2.11 0.36 1.61; H10 -0.54 0.07 1.43; H11 2.06 -1.05 2.11; C12 3.38 1.71 3.25; H13 4.19 1.03 3.50; C14 3.49 3.04 2.89; H15 4.42 3.59 2.73; C16 2.17 3.59 2.74; H17 1.94 4.63 2.49; C18 1.24 2.61 3.02; H19 0.15 2.72 2.98; Co(s) 2.00 1.00 -0.50; Si(s) 0.06 -0.13 0.04; Si(s) 4.01 -0.11 0.05"}}, "notes": ["In RPBE the top lies below the reactants or the products, so the barrier is only the rise to the higher of those."], "run_times": ["a search for a fragment's poses with the learned potential PET-MAD (127 atoms): 1,121 s on 16 vCPUs (AMD EPYC).", "a search for a step's saddles with the learned potential PET-MAD (127 atoms): 1,478 s on 16 vCPUs (AMD EPYC).", "rev-vdW-DF2 search for a saddle and its ends in our DFT code, with the learned potential PET-MAD choosing the steps, 2 runs (127 atoms): 515 to 857 s each on 16 vCPUs (AMD EPYC).", "rev-vdW-DF2 relaxation of a slab in our DFT code (108 atoms): 32 s on 16 vCPUs (AMD EPYC).", "rev-vdW-DF2 single point on a slab in our DFT code, with a search for lower electronic states, 3 runs (108 to 127 atoms): 27 to 418 s each on 16 vCPUs (AMD EPYC).", "r²SCAN+rVV10 single point on a slab in our DFT code, with a search for lower electronic states, 2 runs (108 to 127 atoms): 159 to 368 s each on 16 vCPUs (AMD EPYC, Intel Xeon).", "optB88-vdW single point on a slab in our DFT code, with a search for lower electronic states, 2 runs (108 to 127 atoms): 43 to 74 s each on 16 vCPUs (AMD EPYC).", "RPBE single point on a slab in our DFT code, with a search for lower electronic states, 2 runs (108 to 127 atoms): 38 to 123 s each on 16 vCPUs (AMD EPYC, Intel Xeon).", "searches for saddles and their ends with a learned potential, and not DFT (127 atoms): 37 s on one shared H100.", "rev-vdW-DF2 force constants of an adsorbate by finite differences in our DFT code, 4 runs (127 atoms): 584 to 914 s each on 16 vCPUs (AMD EPYC, Intel Xeon)."]}